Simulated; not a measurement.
{"formula": "NaLiHSiB3O8", "space_group": "P2_1/c", "property": "the elastic constants, and the bulk, shear and Young's moduli", "method": {"name": "small strains, starting from the crystal as relaxed in revPBE", "program": "our DFT code", "run_in": "revPBE", "as_run": ["Our DFT code strained the relaxed crystal, in revPBE."], "in_general": "The cell is strained slightly along each independent direction, its atoms are relaxed, and the elastic constants are read from the stresses, in the ground state's own method and magnetic order. The moduli are Hill's means for a dense polycrystal at 0 K. They say how a perfect crystal gives at first, and nothing of when it yields or breaks. Our DFT code, VASP or ABINIT gives the forces and stresses, and our own scripts fit the constants to them. Outside our DFT code they also relax the atoms, and they correct VASP's stress for its cutoff."}, "notes": ["Our DFT code strained the relaxed crystal, in revPBE."], "values": {"bulk_modulus_in_GPa": 47, "shear_modulus_in_GPa": 33, "Young's_modulus_in_GPa": 81}, "structure": {"cell": {"a": 6.933, "b": 14.178, "c": 7.919, "beta": 124.52}, "sites": [["Na", "4e", 0.0179, 0.0079, 0.2444], ["Li", "4e", 0.4634, 0.2039, 0.1166], ["H", "4e", 0.3182, 0.6107, 0.0763], ["Si", "4e", 0.037, 0.7475, 0.7098], ["B", "4e", 0.24, 0.1541, 0.6842], ["B", "4e", 0.313, 0.6531, 0.5857], ["B", "4e", 0.4686, 0.0086, 0.7256], ["O", "4e", 0.0436, 0.1561, 0.713], ["O", "4e", 0.124, 0.6608, 0.3643], ["O", "4e", 0.1882, 0.2198, 0.516], ["O", "4e", 0.2551, 0.0536, 0.6267], ["O", "4e", 0.2637, 0.7143, 0.7101], ["O", "4e", 0.3166, 0.5499, 0.6416], ["O", "4e", 0.4607, 0.1795, 0.8742], ["O", "4e", 0.4724, 0.5883, 0.1875]], "relaxed_in": "revPBE", "starting_structure": "a measured one from the Crystallography Open Database"}, "notes_on_the_results": {"notes": ["Elastic constants in GPa (atoms relaxed under strains of about 1%, x along a and y in the plane of a and b): C₁₁ = 113, C₁₂ = 20.1, C₁₃ = 8.1, C₂₂ = 87.1, C₂₃ = 29.1, C₃₃ = 113, C₄₄ = 26.7, C₅₅ = 41.4, C₆₆ = 25.0, C₁₅ = 3.0, C₂₅ = 2.2, C₃₅ = 12.0, C₄₆ = 8.3.", "A polycrystal, by Hill's mean: bulk modulus 47.1 GPa, shear modulus 33.3 GPa, Young's modulus 80.9 GPa, Poisson's ratio 0.21."]}, "run_times": {"this_calculation": ["Our DFT code, revPBE relaxation in a fixed cell for the elastic constants, 9 runs (60 atoms, 30 k-points): from 22 s (4 steps) to 99 s (6 steps) on 16 vCPUs, summing to 7.5 min."]}}